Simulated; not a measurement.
{"formula": "BaIrO3", "space_group": "Pm-3m", "property": "relaxed structure and ground state", "method": {"name": "PBE+D3", "program": "dft", "in_general": "The crystal is relaxed with density functional theory in a plane-wave PAW code, using PBE+D3, with spin. That is PBE, a GGA functional, with the D3(BJ) correction for dispersion forces. DFT starts from a learned potential's guess (PET-MAD or PET-OMat) where that lies near the starting structure, and from the starting structure too where the guess goes far. A few collinear magnetic orders are tried wherever a moment survives, and the relaxation keeps the starting symmetry unless such an order lowers it. All this is at 0 K, for perfectly ordered crystals, without zero-point energy, spin–orbit coupling or a Hubbard U."}, "values": {"volume_Å3_per_atom": 13.12, "density_g_per_cm3": 9.56, "formation_energy_eV_per_atom": -1.545, "band_gap_eV": 0.0, "magnetic_order": "none"}, "structure": {"cell": {"a": 4.033}, "sites": [["Ba", "1a", 0, 0, 0], ["Ir", "1b", 0.5, 0.5, 0.5], ["O", "3c", 0, 0.5, 0.5]], "relaxed_in": "PBE+D3", "starting_structure": "a calculated one from the Materials Project", "before_relaxation": {"space_group": "Pm-3m", "cell": {"a": 4.077}, "sites": [["Ba", "1a", 0, 0, 0], ["Ir", "1b", 0.5, 0.5, 0.5], ["O", "3c", 0, 0.5, 0.5]]}}, "notes_on_the_results": {"notes": ["Relaxed BaIrO₃: space group Pm-3m, 5 atoms in the primitive cell, 13.12 Å³ per atom, 9.56 g/cm³", "Neighbours: Ba has 12 O at 2.85 Å [BaO₁₂ cuboctahedron]. Ir has 6 O at 2.02 Å [IrO₆ octahedron]. O has 2 Ir at 2.02 Å (180° apart) and 4 Ba at 2.85 Å. The shortest Ba–Ir distance is 3.49 Å.", "Formation energy: −1.545 eV per atom, from bcc Ba (space group Im-3m), fcc Ir (space group Fm-3m) and O₂ molecules.", "Magnetism: no moments. Weak ones appear on a coarse mesh of k-points, but not on the finest.", "Band gap (PBE+D3): none, so it is a metal. The density of states at the Fermi level, averaged over about 0.1 eV, is 0.82 per eV per atom."]}, "run_times": {"this_calculation": ["The learned potential PET-MAD, first guess at the structure, which DFT may not use (5 atoms): 11 s on 4 vCPUs (AMD EPYC).", "PBE+D3 single point, 16 runs: from 3 s (5 atoms, 7×7×7 k-mesh, spin-polarised, light settings) to 10 s (10 atoms, 250 k-points, spin-polarised, light settings) on 4 vCPUs, summing to 79 s.", "PBE+D3 relaxation (5 atoms, 9×9×9 k-mesh, spin-polarised, 4 steps): 10 s on 4 vCPUs (Intel Xeon).", "PBE+D3 single point with band energies (5 atoms, 686 k-points, bands at 140 k-points): 8 s on 4 vCPUs (Intel Xeon).", "s-dftd3, D3 dispersion energies at several volumes (5 atoms): 1 s on 4 vCPUs (AMD EPYC).", "Together these used 7.3 vCPU-minutes."]}}